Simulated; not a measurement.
{"series": "Responses to fields and strains: ZrO2 with n Ba on cation sites and n anion vacancies, in a cell of 32 formula units, as a (111) film at -2% strain", "what_changes": "the number n", "about": "These values are gathered from the members' own records, and the series may have further members that aren't given here. A pair of members is compared in the methods that have both. The methods disagree on it if two put it in opposite orders, each by more than any stated margin, and it's otherwise too close to tell if one is within that margin. Signs are counted likewise. A percentage is null where the mean size is within the margin. Agreement between methods doesn't show that they're right.", "quantities": [{"quantity": "the polar phase's static permittivity normal to the film", "methods_and_checks": ["DFT, for one domain at 0 K, from structures that the learned potential PET-MAD proposed. Each functional has its own relaxations. Against measurements, the static permittivity of stress-free cells in r²SCAN+rVV10 had errors of −31 to +145% (8 values) in HfO2 and its alloys and −11 to +27% (6 values) in ZrO2 and its alloys."], "members": [{"member": "n = 0 (Zr32O64)", "r²SCAN+rVV10": 25.0, "r²SCAN": 25.9, "PBEsol": 26.3, "LDA": 24.5}, {"member": "n = 1 (Zr31BaO63)", "r²SCAN+rVV10": 25.6, "r²SCAN": 26.6, "PBEsol": 27.0, "LDA": 25.1}, {"member": "n = 2 (Zr30Ba2O62)", "r²SCAN+rVV10": 28.6, "r²SCAN": 29.9, "PBEsol": 32.1, "LDA": 27.1}], "agreement": {"margin": 0.3, "all methods": {"on_each_member's_sign": {"agree": 3, "disagree": 0}, "on_each_pair's_order": {"agree": 3, "disagree": 0}}, "r²SCAN against r²SCAN+rVV10": {"on_each_member's_sign": {"agree": 3, "disagree": 0}, "on_each_pair's_order": {"agree": 3, "disagree": 0}, "mean_difference": 1.07, "mean_absolute_difference_as_percent_of_the_mean_size": 4.0, "mean_absolute_difference_in_changes_between_members_as_percent_of_their_mean_size": 11.1}, "PBEsol against r²SCAN+rVV10": {"on_each_member's_sign": {"agree": 3, "disagree": 0}, "on_each_pair's_order": {"agree": 3, "disagree": 0}, "mean_difference": 2.07, "mean_absolute_difference_as_percent_of_the_mean_size": 7.8, "mean_absolute_difference_in_changes_between_members_as_percent_of_their_mean_size": 61.1}, "LDA against r²SCAN+rVV10": {"on_each_member's_sign": {"agree": 3, "disagree": 0}, "on_each_pair's_order": {"agree": 3, "disagree": 0}, "mean_difference": -0.833, "mean_absolute_difference_as_percent_of_the_mean_size": 3.2, "mean_absolute_difference_in_changes_between_members_as_percent_of_their_mean_size": 27.8}}}, {"quantity": "the polar phase's e33, in C/m²", "methods_and_checks": ["DFT, for one domain at 0 K, from structures that the learned potential PET-MAD proposed. Each functional has its own relaxations. Signs are for an axis along the polarisation, as counted from the fluorite structure. This quantity wasn't checked against measurements in HfO2 or ZrO2."], "members": [{"member": "n = 0 (Zr32O64)", "r²SCAN+rVV10": -2.21, "r²SCAN": -1.94, "PBEsol": -2.08, "LDA": -2.4}, {"member": "n = 1 (Zr31BaO63)", "r²SCAN+rVV10": -2.35, "r²SCAN": -2.01, "PBEsol": -2.26, "LDA": -2.72}, {"member": "n = 2 (Zr30Ba2O62)", "r²SCAN": -2.26, "PBEsol": -2.93, "LDA": -3.01}]}, {"quantity": "the polar phase's d33 with its plane clamped, in pm/V", "methods_and_checks": ["DFT, for one domain at 0 K, from structures that the learned potential PET-MAD proposed. Each functional has its own relaxations. Signs are for an axis along the polarisation, as counted from the fluorite structure. This quantity wasn't checked against measurements in HfO2 or ZrO2."], "members": [{"member": "n = 0 (Zr32O64)", "r²SCAN+rVV10": -3.53, "r²SCAN": -3.79, "PBEsol": -3.43, "LDA": -3.14}, {"member": "n = 1 (Zr31BaO63)", "r²SCAN+rVV10": -4.3, "r²SCAN": -4.72, "PBEsol": -4.43, "LDA": -4.1}, {"member": "n = 2 (Zr30Ba2O62)", "r²SCAN": -12.11, "PBEsol": -16.48, "LDA": -8.8}]}, {"quantity": "the tetragonal phase's static permittivity normal to the film, with its fourfold axis at about 55° to the film's normal", "methods_and_checks": ["DFT, for one domain at 0 K, from structures that the learned potential PET-MAD proposed. Each functional has its own relaxations. Against measurements, the static permittivity of stress-free cells in r²SCAN+rVV10 had errors of −31 to +145% (8 values) in HfO2 and its alloys and −11 to +27% (6 values) in ZrO2 and its alloys."], "members": [{"member": "n = 0 (Zr32O64)", "r²SCAN+rVV10": 66.5, "r²SCAN": 67.0, "PBEsol": 71.1, "LDA": 49.6}, {"member": "n = 1 (Zr31BaO63)", "note": "In r²SCAN+rVV10, r²SCAN and PBEsol the tetragonal cell has distorted with the cell's own period, and only 37 to 63% of the Hf and Zr that could have eight bonds keep them. That can halve its permittivity. The other methods are in a less distorted form.", "r²SCAN+rVV10": 40.0, "r²SCAN": 40.2, "PBEsol": 40.6, "LDA": 45.1}, {"member": "n = 2 (Zr30Ba2O62)", "note": "In every method the tetragonal cell has distorted with the cell's own period, and only 22 to 62% of the Hf and Zr that could have eight bonds keep them. That can halve its permittivity.", "r²SCAN": 32.2, "PBEsol": 35.8, "LDA": 35.4}]}]}